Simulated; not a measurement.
{"formula": "Zr2CrPt", "space_group": "P4/mmm", "property": "orbital make-up of the electronic states", "method": {"name": "r²SCAN, with Löwdin's projections of the states", "program": "our DFT code", "known_error": "In our tests on 61 crystals, our DFT code and VASP agreed within 0.05 eV on a centre and 1 point on a share nine times in ten, but another choice of orbitals often changes a share by 10 to 60% of itself, and typically moves a centre by 0.1 eV, or by 0.3 for an early metal's d and 0.7 for a metal's p."}, "notes": ["Our DFT code projects the states on free atoms' orbitals, made orthogonal by Löwdin's method, and our own script averages over energy, so counts and shares are approximate.", "A shell's centre is the mean energy of the middle 80% of its filled states, over all its element's atoms, and its marks are the means around their 10% and 90% points. Its count includes its share of the bonds, so a formally empty shell has one too.", "Energies are from the Fermi level, and states are counted down to −12 eV, or −17 for Zr 4d and Cr 3d. A shell may have gaps between its marks, so its centre is a mean and needn't be a level. Weight in a distant band can pull a mark far out, and the centre too.", "Densities of states are of both spins, and are converged to about 5%, except beside narrow peaks and in dips. Those at the Fermi level are averaged over about 0.1 eV, so beside a steep edge they take in its tail.", "The rest of the states lies in shells that aren't named, such as most elements' outer s, or in no orbital, as between the atoms. Most metals' empty p shells aren't projected on, so their neighbours' counts and shares take in part of that weight.", "These states are calculated without spin–orbit coupling, which would split Pt 5d.", "The remaining notes are on the crystal's structure and ground state.", "r²SCAN puts the magnetic metals Cr, Fe and Co too low in energy beside many of their compounds, so one that has been made can seem unstable, most of all where that element is among its competing phases.", "r²SCAN can give a metal moments that are too large, or that the real one lacks, and can choose the wrong order."], "caution": "The crystal's structure or ground state is in some doubt; see the notes after the results.", "structure": {"cell": {"a": 3.316, "c": 6.481}, "sites": [["Zr", "2g", 0, 0, 0.2425], ["Cr", "1c", 0.5, 0.5, 0], ["Pt", "1d", 0.5, 0.5, 0.5]], "relaxed_in": "r²SCAN", "starting_structure": "a guess, made by putting other elements into a known structure and scaling its cell"}, "values": {"filled_shells": {"Zr 4d": {"electrons_per_atom": 3.0, "centre_eV": -2.41, "lower_mark_eV": -5.0, "upper_mark_eV": -0.5}, "Cr 3d": {"electrons_per_atom": 5.2, "centre_eV": -1.56, "lower_mark_eV": -2.8, "upper_mark_eV": -0.4}, "Pt 5d": {"electrons_per_atom": 8.9, "centre_eV": -4.22, "lower_mark_eV": -5.2, "upper_mark_eV": -2.3}}, "states_at_the_fermi_level_per_eV_per_atom": 0.72, "mean_states_per_eV_per_atom_in_ranges_from_the_fermi_level": {"−1.5 to 0 eV": 0.91, "−0.3 to 0 eV": 0.71, "0 to 0.3 eV": 0.76, "0 to 1.5 eV": 0.96}, "shares_at_the_fermi_level_percent": {"Zr 4d": 39, "Cr 3d": 37, "Pt 5d": 8, "the rest": 16}, "states_at_the_fermi_level_per_eV_per_atom_of_its_element": {"Zr 4d": 0.56, "Cr 3d": 1.05, "Pt 5d": 0.24}}, "ground_state": {"method": "r²SCAN", "program": "our DFT code", "energy_above_hull_meV_per_atom": 172, "magnetic_order": "ferromagnetic", "kind_of_order_is_decided_in_this_method": false}, "notes_on_the_results": {"notes": ["Within 1.5 eV of the Fermi level the density of states, per eV and atom and averaged over about 0.1 eV, is highest (1.86) at −1.45 eV. It stays above half of that from −2.12 to −1.12 eV, which reaches beyond those 1.5 eV. Within 1.5 eV of the Fermi level it is lowest (0.60) at −0.90 eV.", "The remaining notes are on the crystal's structure and ground state.", "The magnetic order is undecided, since the lowest states are too close to rank with confidence."]}, "run_times": {"this_property": ["Our DFT code, r²SCAN single point with density of states (4 atoms, 726 k-points, 4,000-point k-mesh for the density of states, spin-polarised): 47 s on 4 vCPUs (AMD EPYC)."]}}